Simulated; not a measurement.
{"formula": "Pb5(PO4)3F", "space_group": "P6_3/m", "property": "refractive index and optical absorption", "method": {"name": "r²SCAN by independent particles, moved to HSE06's gap, without excitons, local fields, phonons or spin–orbit coupling", "program": "dft", "known_error": "In our tests on 54 crystals with direct gaps over 1.2 eV, it missed the refractive index measured below the gap by 3% on average, while Abbe numbers were about a quarter too high, and absorption near the edge was often only half the measured."}, "notes": ["If p, d or f levels of Pb form a band edge, spin–orbit coupling mixes them, which can brighten a weak or forbidden transition, though not one that parity forbids.", "The onsets share the error of HSE06's gap. In our tests on ten halides of Tl or Pb, HSE06 without spin–orbit coupling missed the measured gap by 0.3 eV on average, either way.", "In our tests on five halides of Tl or Pb, HSE06's gap with the coupling was 0.4 to 1.0 eV narrower than the measured one.", "Coordinates of k are in the reciprocal axes of the conventional cell.", "The remaining notes are on the crystal's structure and ground state.", "The gap in r²SCAN is typically 20 to 30% too narrow, by our tests.", "With spin–orbit coupling a gap in r²SCAN is usually too narrow, so it needn't be nearer the real one than the gap without."], "caution": "Some of these results are doubtful; see the notes after them.", "values": {"refractive_index_at_long_wavelengths": 1.95, "electronic_permittivity": 3.79, "refractive_index_at_589_nm": 1.99, "refractive_index_at_589_nm_by_polarisation": {"across c": 1.99, "along c": 1.98}, "birefringence_at_long_wavelengths": 0.006, "birefringence_at_589_nm": 0.008, "abbe_number": 34, "onset_of_direct_absorption_at_1_per_μm_eV": 5.25, "onset_above_band_gap_eV": 0.21, "onset_of_direct_absorption_at_10_per_μm_eV": 5.5, "direct_absorption_at_589_nm_per_μm": 0, "efficiency_of_an_ideal_solar_cell_0.5_μm_thick_by_direct_absorption_percent": 0.0}, "structure": {"cell": {"a": 9.896, "c": 7.41}, "sites": [["Pb", "4f", "1/3", "2/3", 0.0033], ["Pb", "6h", 0.2491, 0.0008, 0.25], ["P", "6h", 0.403, 0.3706, 0.25], ["O", "6h", 0.1444, 0.6603, 0.25], ["O", "6h", 0.5362, 0.121, 0.25], ["O", "12i", 0.0858, 0.3486, 0.5822], ["F", "2a", 0, 0, 0.25]], "relaxed_in": "r²SCAN", "starting_structure": "a calculated one from the Materials Project"}, "ground_state": {"method": "r²SCAN", "program": "dft", "energy_above_hull_meV_per_atom": 0, "magnetic_order": "none"}, "notes_on_the_results": {"notes": ["Every transition is moved up by 0.83 eV, which makes the least direct gap 5.23 eV, as in HSE06. The band gap in HSE06 is 5.05 eV, and without phonons nothing is absorbed between the two.", "The transition across r²SCAN's least direct gap, at a point near k = (0.24, 0, 0), is weak: its Kane energy 2|p|²/m is 0.02 eV, as a mean over polarisations (0.00 across c and 0.06 along c). The first transition at that point whose mean Kane energy is 1 eV or more lies 0.36 eV higher.", "The polarisations' onsets lie close together: their spread, from where one reaches 1 per μm to where all do, is 0.03 eV.", "Up to 12 eV, the mean ε₂, smoothed by 0.1 eV, has a peak of 6.6 at 7.8 eV.", "Spin–orbit coupling, which is left out, narrows the least direct gap by 0.50 eV, and may move the onsets by as much.", "The remaining notes are on the crystal's structure and ground state.", "The ground state's band edges weren't searched for again with spin–orbit coupling, so its gap with that may be too wide."]}, "run_times": {"this_property": ["HSE06 single point with band energies (42 atoms, 12 k-points, bands at 6 k-points): 48 s on 16 vCPUs (AMD EPYC).", "r²SCAN single point with independent-particle optics (42 atoms, 36 k-points, 295 bands, k·p interpolation between the k-points): 2.7 min on 4 vCPUs (AMD EPYC).", "r²SCAN single point with independent-particle optics (42 atoms, 36 k-points, 1 k-point for the optics, 74 empty bands): 23 s on 16 vCPUs (AMD EPYC).", "Together these used 30 vCPU-minutes."]}}